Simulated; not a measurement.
{"step": "RuCl4* → RuCl3* + Cl*", "covered_by": "CH3CH(CH2)CH3*, 3 in the cell, or 2.8 a nm²", "abbreviations": {"CH3CH(CH2)CH3": "isobutyl, C4H9"}, "face": "RuAl(100)", "about": "Part of a network of reactions for the thermal atomic layer deposition of RuAl on itself. The slab was cut from the crystal at rev-vdW-DF2's lattice (a = 2.993 Å), and is 8.8 Å thick, with its lowest 57% of atoms held and Al outermost. In rev-vdW-DF2 it had the lowest surface energy of 8 endings of 5 low-index faces that aren't polar, each in its smallest cell, at chemical potentials midway between those of the film's equilibria with its two neighbouring solids. In rev-vdW-DF2's tests of this slab with Cl, CO and an adatom, a finer k-mesh than the energies' moved an energy of adsorption by up to 0.02 eV (0.9%), a wider cell (where the site was the same) by 0.02 eV (0.9%), and more held layers by 0.02 eV (1.2%), where the percentages are of those energies' mean size.", "method": "Plane-wave PAW DFT in our DFT code. rev-vdW-DF2 made the structures and vibrations, from starts that learned potentials proposed, and r²SCAN+rVV10, optB88-vdW and RPBE are single points on those structures. optB88-vdW is close kin to rev-vdW-DF2, so their agreement shows little. RPBE has no dispersion, so it binds large fragments too weakly, to the slab and to each other. A star marks what is adsorbed. Energies are electronic, with no zero-point energy unless they say so. PET-MAD ran with D3 dispersion. The slab is Al48Ru36, with its lowest 48 atoms held, in a cell of 1.07 nm² by 27.5 Å, with a dipole correction. Its k-mesh is 2×2 shifted for structures and 3×3 for energies, which are extrapolated from a Gaussian smearing of 0.2 eV. Each energy had a search for lower electronic states. rev-vdW-DF2's also tested for a magnet, and the other methods have spin only where it found one. In a bond or a structure the slab's atoms are marked (s) and the layer's (l), and z is from the slab's highest atom under the layer alone. Atoms count as bonded within 1.22 times the sum of their covalent radii plus 0.1 Å, and hollows of different stacking aren't told apart. Wavenumbers are with the slab held still, so by the reduced mass the stretch of a bond to one of its atoms is too low, by up to about half where that atom is much the lighter. The layer is held still too, so the stretch of a heavy atom's bond to one of its light atoms can be several times too low. The layer's copies are spectators, and whatever the equation names is added to them. Every structure has that same count, which stay whole on the slab but are arranged anew, and its energy is taken against the layer alone, as its own search arranged it, which needn't be the lowest way. What is added can squeeze the spectators into the rest of a small cell, which can cost more than on a wide face at this coverage. Only a metal atom that is added, bare or in a complex, may bond to spectators, and not if one of its ligands is their like. Any other bond to one counts as another species, and so as another step. Whether such a layer would form, or last at a process's temperature, isn't tested here. Each reactant and product is at its lowest found, in a cell of its own with the whole layer. But RuCl4* was sought by landing the free molecule, so a lower form may lie behind a barrier. A path may pass through such a form, and the values still count from the given one.", "the_layer_alone_in_rev-vdW-DF2": {"copies_by_their_bonds": {"C to 1 Al": 3}}, "search": "The learned potential PET-MAD began 18 scans and 40 guesses with the bonds half made, tried tops in 64 further arrangements of the spectators, and refined the lowest. DFT tried 3 of its lowest paths, and a lower one may exist. Moves between sites, of the spectators too, are taken to be faster than the step.", "known_errors": ["Against 15 barriers of small molecules on Ru, Rh, Ir and NiAl, derived from measurements (three are those of functionals that match molecular beams, one of them RPBE), the mean absolute error was 0.41 eV (46% of the mean size) in rev-vdW-DF2, 0.50 (55%) in r²SCAN+rVV10, 0.35 (39%) in optB88-vdW and 0.16 (18%) in RPBE. On average rev-vdW-DF2 put the 7 from the gas 0.56 eV (77%) too low, the 5 splittings on the surface 0.29 eV (31%) too low and the 3 recombinations 0.28 eV (22%) too high. In rev-vdW-DF2, 29 differences between them of over 0.2 eV (0.87 on average) were 58% off, and 86% had the right sign. So rev-vdW-DF2 missed our pass mark (0.2 eV and 25%, with differences under 50% off and 85% right in sign). RPBE met it. Trends between faces are barely tested. No measured case had a halogen, a precursor or a large ligand, or was on Mo or a silicide.", "In all 26 whole reactions that were checked against tabulated enthalpies (of metal halides, carbonyls and RuO₄), all four methods put the way from the gaseous precursor to the film too far uphill, by a mean 1.6 to 1.9 eV a molecule (47% to 57% of the mean size). Their spread doesn't show this error, and how it's shared among the steps is unknown.", "That check is of clean faces. Among spectators only two values were checked, water's binding among O on Ru and CO's barrier to burning among O on Rh (with 0.44 of a layer, against the measured 0.5), and the mean absolute error was 0.18 eV (20% of the mean size) in rev-vdW-DF2, 0.33 (37%) in r²SCAN+rVV10, 0.18 (21%) in optB88-vdW and 0.27 (30%) in RPBE. These are too few for a pass.", "A lower arrangement may exist. A fragment that is no step's reactant has seldom had such a start.", "Of 161 random states and tops on covered faces, a search twice as long from another seed found one lower by over 0.1 eV for 29 (18%), by 1.12 eV at most, and only a higher one for 25. It found one for 1 of the 2 that had none.", "In 14 random cases with no spin in the narrower cells, VASP's r²SCAN+rVV10 gave the saddles' heights over their two ends within 0.008 eV of this program's on average (1.0% of their mean size), and 0.04 eV at worst."], "outcome": "The top is a saddle that was converged on DFT's forces, with a negative curvature along its mode. DFT relaxations from its two sides gave the structures before and after it. Those could stop at 0.05 eV/Å, so either may be a shelf and no true minimum.", "top_above_the_reactants_eV": {"covered": {"rev-vdW-DF2": 0.55, "r²SCAN+rVV10": 0.41, "optB88-vdW": 0.59, "RPBE": 0.38, "range": "0.21 eV, 44% of their mean size (0.18 eV without RPBE)"}, "clean": {"rev-vdW-DF2": 0.53, "r²SCAN+rVV10": 0.57, "optB88-vdW": 0.47, "RPBE": 0.47}}, "top_above_the_free_molecule_eV": {"covered": {"rev-vdW-DF2": -5.11, "r²SCAN+rVV10": -5.39, "optB88-vdW": -5.33, "RPBE": -2.86, "range": "2.53 eV, 54% of their mean size (0.28 eV without RPBE)", "signs": "agree"}, "clean": {"rev-vdW-DF2": -6.31, "r²SCAN+rVV10": -6.47, "optB88-vdW": -6.47, "RPBE": -5.03}}, "rise_of_the_top_from_the_clean_face_eV": {"rev-vdW-DF2": 1.2, "r²SCAN+rVV10": 1.08, "optB88-vdW": 1.13, "RPBE": 2.17, "range": "1.09 eV, 78% of their mean size (0.12 eV without RPBE)", "signs": "agree"}, "entrance": "PET-MAD pressed the molecule through the layer onto the slab and lifted it off in several ways, and DFT relaxed only the highest point of the lowest one or two, with the height of its centre held and springs that keep its bonds from stretching far, which can raise it. A point whose layer then moved by over 0.8 Å is passed over, so the easiest way in may be lower. It lay 6.3 Å from the slab, and at -0.45 eV against the free molecule in rev-vdW-DF2. So no clear barrier over the gas was seen, but the potential may hide one further in. The layer moved by up to 0.4 Å in that relaxation, so a point further in may lie higher.", "rates": {"about": "By transition-state theory, at kT/h over the highest in free energy of the top and the two sides, with no tunnelling, diffusion or count of equivalent paths. Where two fragments meet, a constant is per site, and is to be multiplied by both coverages. The adsorbate's atoms vibrate harmonically on a rigid slab, with imaginary modes and those under 50 cm⁻¹ raised to that, which understates the entropy of what is loosely bound. They leave out the layer's own vibrations and the entropy of its arrangements. The products apart have no energy here, so no rise to them is counted.", "°C": [200, 300, 400], "forward": {"rev-vdW-DF2_zero_point_change_to_the_top_eV": -0.02, "rev-vdW-DF2_prefactor_over_the_top_at_300_°C_per_s": "7.8e+12", "log10_rate_constant_per_s": {"rev-vdW-DF2": [7.3, 8.3, 9.0], "r²SCAN+rVV10": [8.7, 9.5, 10.0], "optB88-vdW": [6.8, 7.9, 8.7], "RPBE": [9.1, 9.8, 10.2], "range": [2.3, 1.9, 1.5], "range_without_RPBE": [1.9, 1.6, 1.3]}}, "from_the_gas": {"about": "Of an ideal gas that is trapped at every collision, and then either leaves or takes this step, on 15 sites a nm². It assumes a free way to where the path begins, which may be a ready hole in the layer, so the real chance may be orders of magnitude lower.", "collisions_per_site_and_s_at_10_Pa": [5200.0, 4700.0, 4300.0], "log10_chance_per_collision_if_the_way_in_is_free": {"rev-vdW-DF2": [0.0, 0.0, 0.0], "r²SCAN+rVV10": [0.0, 0.0, 0.0], "optB88-vdW": [0.0, 0.0, 0.0], "RPBE": [0.0, 0.0, 0.0], "range": [0.0, 0.0, 0.0], "range_without_RPBE": [0.0, 0.0, 0.0]}}}, "in_rev-vdW-DF2": {"apart": {"RuCl4*": "Ru to 1 Al; Cl to 1 Al (×4)"}, "along_the_path": {"before": {"eV_against_the_top_on_the_structures_mesh": -0.38, "parting_Ru1–Cl2_Å": 2.37, "bonded": "Ru to 4 Al; Cl to 1 Al (×4)"}, "top": {"eV_against_the_top_on_the_structures_mesh": 0.0, "parting_Ru1–Cl2_Å": 3.04, "bonded": "Ru to 4 Al; Cl to 1 Al (×4)"}, "after": {"eV_against_the_top_on_the_structures_mesh": -0.49, "parting_Ru1–Cl2_Å": 4.34, "bonded": "Ru to 4 Al and 1 Ru; Cl to 1 Al (×4)"}}, "at_the_top": {"bonds_to_the_slab_Å": {"Ru1–Al(s)": [2.5, 2.63, 2.98, 3.1], "Cl2–Al(s)": [2.32], "Cl3–Al(s)": [2.3], "Cl4–Al(s)": [2.31], "Cl5–Al(s)": [2.27]}, "own_bonds_Å": {"Ru1–Cl3": 2.42, "Ru1–Cl4": 2.34, "Ru1–Cl5": 2.49}, "bader_charge_e": -2.96, "bader_charges_e": {"Ru1": -0.14, "Cl2": -0.76, "Cl3": -0.71, "Cl4": -0.67, "Cl5": -0.7}, "work_function_eV": {"the_layer_alone": 3.69, "with_it": 4.8}, "moment_of_the_cell_μB": 0.61, "wavenumbers_cm-1": "111i 73 73 110 128 147 168 171 173 184 210 219 243 263 330", "to_the_nearest_spectators_Å": ["Cl4–H(l) 2.46", "Cl4–H(l) 2.64", "Cl2–H(l) 2.64"], "structure_Å": "Ru1 0.00 0.00 1.60; Cl2 -2.88 0.91 1.89; Cl3 0.14 -2.38 2.01; Cl4 0.14 2.28 2.09; Cl5 2.44 -0.11 2.11; Al(s) 0.84 -2.24 -0.17; Al(s) 0.11 1.93 -0.19; Al(s) 2.57 0.21 -0.13; Al(s) -1.60 -0.59 -0.23; Al(s) -3.99 1.04 -0.14; H(l) 0.17 4.58 2.97; H(l) 2.77 2.56 2.09; H(l) -2.42 -1.52 2.81"}}, "notes": ["Each method takes the free molecule at its own lowest spin, with 0 unpaired electrons in rev-vdW-DF2, but 4 in r²SCAN+rVV10. On the surface they all began from rev-vdW-DF2's spin, so one that favours another may bind it too weakly, by up to several tenths of an eV."], "run_times": ["a search for a fragment's layers with the learned potential PET-MAD (201 atoms): 7,344 s on 16 vCPUs (AMD EPYC).", "anneals by molecular dynamics, and relaxations with a learned potential, and not DFT (123 atoms): 95 s on one shared H100.", "relaxations with a learned potential, and not DFT (123 atoms): 2 s on one shared H100.", "rev-vdW-DF2 relaxation of a slab in our DFT code, 5 runs (123 atoms): 159 to 318 s each on 16 vCPUs (AMD EPYC, Intel Xeon).", "rev-vdW-DF2 single point on a slab in our DFT code, with a search for lower electronic states, 2 runs (123 atoms): 203 to 386 s each on 16 vCPUs (AMD EPYC, Intel Xeon).", "a search for a fragment's poses with the learned potential PET-MAD (89 atoms): 289 s on 16 vCPUs (AMD EPYC).", "a search for a step's saddles with the learned potential PET-MAD, 2 runs (89 to 128 atoms): 958 to 1,120 s each on 16 vCPUs (AMD EPYC).", "a search for a fragment's poses among spectators with the learned potential PET-MAD (128 atoms): 1,487 s on 16 vCPUs (AMD EPYC).", "rev-vdW-DF2 search for a saddle and its ends in our DFT code, with the learned potential PET-MAD choosing the steps (128 atoms): 1,431 s on 16 vCPUs (AMD EPYC).", "r²SCAN+rVV10 single point on a slab in our DFT code, with a search for lower electronic states (123 atoms): 146 s on 16 vCPUs (AMD EPYC).", "optB88-vdW single point on a slab in our DFT code, with a search for lower electronic states (123 atoms): 72 s on 16 vCPUs (AMD EPYC).", "RPBE single point on a slab in our DFT code, with a search for lower electronic states (123 atoms): 57 s on 16 vCPUs (AMD EPYC).", "rev-vdW-DF2 single point on a slab in our DFT code, with a search for lower electronic states (128 atoms): 184 s on 32 vCPUs (Intel Xeon).", "r²SCAN+rVV10 single point on a slab in our DFT code, with a search for lower electronic states (128 atoms): 379 s on 32 vCPUs (Intel Xeon).", "optB88-vdW single point on a slab in our DFT code, with a search for lower electronic states (128 atoms): 157 s on 32 vCPUs (AMD EPYC).", "RPBE single point on a slab in our DFT code, with a search for lower electronic states (128 atoms): 237 s on 32 vCPUs (Intel Xeon).", "rev-vdW-DF2 force constants of an adsorbate by finite differences in our DFT code (128 atoms): 909 s on 16 vCPUs (Intel Xeon)."]}